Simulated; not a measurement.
{"formula": "Ba4PtSn", "space_group": "C2/c", "property": "electric field gradients and quadrupole couplings", "method": {"name": "r²SCAN", "program": "dft", "known_error": "These runs use the DFT code's usual PAW data, as the ground state did."}, "notes": ["The gradients are for atoms at rest. Vzz is the tensor's principal value of largest size. A coupling is the size of eQVzz/h, for the isotope's tabulated quadrupole moment Q (Stone, IAEA, INDC(NDS)-0833, 2021). A site's number counts its element's sites in the structure's order.", "Spin–orbit coupling is left out, which can move the gradients at and beside Pt and Sn. In our tests it moved some heavy elements' by next to nothing, and Bi's in Bi₂Se₃ by over half.", "We haven't compared a gradient at Pt with measurement, so the known error doesn't cover it.", "The gradients are those of the magnetic state, whose order, uneven filling of the orbitals or slight distortion can give a site a gradient or an asymmetry that the structure's symmetry forbids. Where it makes a site's atoms differ, the largest is given. An NQR line leaves out the hyperfine field of that order, which would split it."], "caution": "Some of these results are doubtful; see the notes after them.", "structure": {"cell": {"a": 10.513, "b": 15.455, "c": 7.751, "beta": 124.56}, "sites": [["Ba", "8f", 0.116, 0.1781, 0.088], ["Ba", "8f", 0.2203, 0.4469, 0.2868], ["Pt", "4e", 0, 0.0021, 0.25], ["Sn", "4e", 0, 0.6343, 0.25]], "relaxed_in": "r²SCAN", "starting_structure": "a calculated one from the Alexandria database"}, "values": {"sites": {"Ba1": {"Vzz_1e21_V_per_m2": 5.77, "asymmetry": 0.69, "isotope": "137Ba", "quadrupole_coupling_size_MHz": 32.9, "highest_NQR_line_MHz": 17.7}, "Ba2": {"Vzz_1e21_V_per_m2": -9.15, "asymmetry": 0.95, "isotope": "137Ba", "quadrupole_coupling_size_MHz": 52.2, "highest_NQR_line_MHz": 29.8}, "Pt": {"Vzz_1e21_V_per_m2": 17.8, "asymmetry": 0.8, "Vzz_axis": "at 39° to its shortest bond (to Ba)"}, "Sn": {"Vzz_1e21_V_per_m2": 8.68, "asymmetry": 0.4}}}, "ground_state": {"method": "r²SCAN", "program": "dft", "energy_above_hull_meV_per_atom": 103, "magnetic_order": "ferromagnetic", "kind_of_order_is_decided_in_this_method": false}, "notes_on_the_results": {"notes": ["The gradient at Pt is what is left of large parts that cancel.", "At Ba1, Ba2 and Sn, a coarser mesh of k-points may change the gradient by up to a quarter, or by 0.04 × 10²¹ V/m² where it is small.", "Where the asymmetry is near 1, Vzz's sign and axis say little.", "The remaining notes are on the crystal's structure and ground state.", "The magnetic order is undecided, since no order with opposed spins was tried. DFT often gives a metal weak moments that the real one lacks, so this one's may not be real."]}, "run_times": {"this_property": ["r²SCAN single point with electric field gradients (12 atoms, 360 k-points, spin-polarised): 4.0 min on 16 vCPUs (Intel Xeon).", "r²SCAN single point with electric field gradients on a coarser k-mesh as a check (12 atoms, 192 k-points, spin-polarised): 1.9 min on 16 vCPUs (Intel Xeon).", "Together these used 95 vCPU-minutes."]}}